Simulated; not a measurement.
{"title": "Co-reactant's ligand exchange, on α-cristobalite SiO₂(101) with 4.9 single silanols per nm²: first Co(acac)₂ binds at O–H and loses acac as Hacac; and in this step H₂O replaces the grafted group's acac with OH, releasing Hacac", "sort": "co-reactant's ligand exchange", "process": "Steps of this sort occur in a co-reactant's half-cycle of atomic layer deposition. These molecules and this surface are one of many combinations that were calculated for comparison, and need not be a working process.", "equation": "O–Co(acac)* + H₂O → O–Co(OH)* + Hacac", "notation": "A star marks what is bound to the surface. The atoms before a grafted atom count the surface's hydrogens that its ligands have taken, and it may be bonded to more. acac is acetylacetonato.", "surface": "α-cristobalite SiO₂(101) with 4.9 single silanols per nm², carrying the product of O–H* + Co(acac)₂ → O–Co(acac)* + Hacac. Its Co atom is bonded to one O and one OH of the face's own", "molecules": ["Co(acac)₂, bis(acetylacetonato)cobalt", "H₂O, water", "Hacac, acetylacetone (enol)"], "series": [{"series": "on α-cristobalite SiO₂(101) with 4.9 single silanols per nm²: first M(acac)₂ binds at O–H and loses acac as Hacac; and in this step H₂O replaces the grafted group's acac with OH, releasing Hacac", "what_changes": "the central atom M", "here": "Co"}, {"series": "on α-cristobalite SiO₂(101) with 4.9 single silanols per nm²: first CoL₂ binds at O–H and loses L as HL; and in this step H₂O replaces the grafted group's L with OH, releasing HL", "what_changes": "the ligand L", "here": "acac"}, {"series": "on α-cristobalite SiO₂(101) with 4.9 single silanols per nm²: first a precursor of Co binds at O–H and loses acac as Hacac; and in this step H₂O replaces the grafted group's acac with OH, releasing Hacac", "what_changes": "the rest of the precursor", "here": "Co(acac)₂"}], "method": {"slab": "The slab was cut from the bulk crystal, with two sheets of tetrahedra. Its lowest layers are held at the bulk's places, and their cut bonds are capped with H. Its top was annealed with the learned potential PET-MAD-S 1.6, and r²SCAN+rVV10 then chose among several forms. The cell has r²SCAN+rVV10's own lattice constants. For this record DFT relaxed all but the 40 held atoms of the slab's 126 (CoSi₃₂C₅H₂₂O₆₆), in a periodic cell of 12.86 by 12.86 Å at 99° (1.63 nm²) that is 27.5 Å high.", "dft": "Plane-wave PAW DFT in our DFT code, with a cutoff of 540 eV (around which the plane waves fade out), the Γ point alone, Gaussian smearing of 0.01 eV and a dipole correction. Each gas is one molecule in a box, at the same cutoff. Structures were converged on r²SCAN+rVV10's own forces, to 0.03 eV/Å unless a doubt says otherwise, by our optimiser, in which a learned potential only chooses the next point. Each energy is then a single point with a search for lower electronic states, magnetic ones included. The values in HSE06-D3(BJ), rev-vdW-DF2 and RPBE are such single points on r²SCAN+rVV10's structures, and not those methods' own minima or saddles. RPBE has no dispersion term, so can put a state that dispersion binds, as it does a large adsorbed molecule, far too high.", "search": "Paths were searched with the potential PET-MAD (PET-MAD-S 1.6, learned from r²SCAN without spin), with D3(BJ) added. From 6 choices of reacting atoms it relaxed 327 poses with the bonds half made, tried to climb from 48 of them to saddles, and drove the bonds from 30 other starts, and found 27 paths, repeats included. The choices were of these sorts: at the grafted Co, with the molecule's hydrogen going straight to the acac; at the grafted Co, with the molecule's proton passed on by an OH bonded to one Si; at the grafted Co, with the molecule's proton passed on by an OH bonded to one Co and one Si. A second learned potential made 161 further searches for saddles and relaxed 200 poses of the adsorbed gas. 4 of the lowest paths were then tried in DFT. The record gives one that runs downhill from the gas if there is one, and otherwise the lowest, preferring those without side reactions. Each saddle has a negative curvature in DFT, and was followed down on both sides. A lower path, or another reaction altogether, may exist. Any barrier between the gas and the path's start wasn't searched for in DFT.", "zero_point_terms": "They are harmonic, from the vibrations of 11 atoms at and around the reacting bonds, with all the others held. Each is for r²SCAN+rVV10's own states, and needn't suit a method whose value is between others. None is given for a value whose free molecule isn't wholly among those atoms.", "warnings": "The optimiser's points go through the program's interface for dynamics, which can warn of a trajectory's energy whenever the search jumps to an unrelated structure. A real change of electronic state at a given structure shows against its single point, and is then listed as a doubt."}, "known_errors": ["This sort of step missed our check against measurements. Against 4 measured apparent activation energies, of silanes with silica's OH and of water with Al–CH₃, with zero-point terms added, r²SCAN+rVV10 was off by 0.27 eV on average (31% of their mean size), and too low in 2. On the same structures the error was 0.26 eV (30%) in HSE06-D3(BJ), 0.28 eV (33%) in rev-vdW-DF2, 0.48 eV (56%) in RPBE. Of 5 differences over 0.3 eV between those cases, r²SCAN+rVV10 had the right sign in 3, and was off by 0.45 eV (55%) on average. One reference was measured in supercritical CO₂, and one is our slope through two measured rates. No barrier of a metal precursor, or on a nitride, was checked. As a rough test of energies, one molecule's ligand exchanges in r²SCAN+rVV10 released this share of a whole cycle's measured heat, which includes the film's condensation: 72% for Al₂O₃.", "In 97 random steps of this kind, searched with one potential, a second search with twice the tries found a path more than 0.1 eV lower, or one with no barrier, in 16, where barriers averaged 0.9 eV. Three slower ones hadn't ended, and neither search can find a mechanism that wasn't among its routes.", "On our structures, mostly of non-metals, VASP's single points repeated 133 of r²SCAN+rVV10's barriers to 0.008 eV on average (1% of their mean size), and 159 reaction energies to 0.012 eV (1%). A finer k-mesh moved such values by under 0.01 eV on average (under 1%), and by 0.17 eV at most.", "Energies are electronic ones, extrapolated to no smearing, with no zero-point, thermal or entropy terms and no spin–orbit coupling. They hold for this slab and coverage, and the slab's size wasn't varied for this case."], "reacting_bonds": {"site_and_mechanism": "at the grafted Co, with the molecule's hydrogen going straight to the acac", "bonds_to_form": ["H128–O115", "Co112–O127"], "bonds_to_break": ["O127–H128"], "bonds_free_to_break_or_stay": ["Co112–O115", "Co112–O119"]}, "outcome": "One saddle was found on the path. The path's largest rise is from the adsorbed complex to the products apart.", "values": [{"quantity": "barrier", "definition": "The energy of the saddle less that of the adsorbed complex. The path itself starts 0.28 eV above the latter, and no barrier between those two was calculated.", "eV": null}, {"quantity": "saddle's energy from the gas", "definition": "The energy of the saddle less that of the reactants apart. It's negative where the saddle lies below the gas's level.", "eV": null}, {"quantity": "reverse barrier", "definition": "The energy of the saddle less that of the path's end.", "eV": null}, {"quantity": "largest rise", "definition": "Each method's own largest rise from one state to a later one, between the reactants and the products, among the states that it calculated. In r²SCAN+rVV10 it's from the adsorbed complex to the products apart. In RPBE it would be the barrier, and is left out.", "eV": {"r²SCAN+rVV10": 2.31, "HSE06-D3(BJ)": 2.35, "rev-vdW-DF2": 1.99, "RPBE": null}, "agreement": "The slab's 3 methods with dispersion span 0.36 eV, or 16% of r²SCAN+rVV10's value."}, {"quantity": "adsorption energy", "definition": "The energy of the adsorbed complex less that of the reactants apart. It's negative where the gas binds, before it reacts. Only places near the reacting sites were searched.", "eV": {"r²SCAN+rVV10": -0.86, "HSE06-D3(BJ)": -0.83, "rev-vdW-DF2": -0.79, "RPBE": -0.47}, "agreement": "The slab's 3 methods with dispersion agree on the sign, and span 0.07 eV, or 8% of r²SCAN+rVV10's value. RPBE, without dispersion, has the same sign as r²SCAN+rVV10.", "zero_point_term_to_add_eV": {"r²SCAN+rVV10": 0.12}}, {"quantity": "reaction energy", "definition": "The energy of the products apart less that of the reactants apart. It's negative where the step releases energy. The surface after was relaxed from this path's end, and may not be in its lowest form.", "eV": {"r²SCAN+rVV10": 1.46, "HSE06-D3(BJ)": 1.52, "rev-vdW-DF2": 1.21, "RPBE": 0.9}, "agreement": "The slab's 3 methods with dispersion agree on the sign, and span 0.31 eV, or 21% of r²SCAN+rVV10's value. RPBE, without dispersion, has the same sign as r²SCAN+rVV10."}, {"quantity": "reaction energy to the lowest product found", "definition": "The same equation's energy, to the lowest product of a separate search over sites and conformers, which a learned potential proposed and DFT relaxed. No path to that product was calculated. This case's series take this value. Its route or site, before it relaxed: at the grafted Co, with the molecule's hydrogen going straight to the acac. In it Co112 is bonded to O98, O127 and O105; O127 is bonded to H129 and Co112.", "eV": {"r²SCAN+rVV10": 1.16, "HSE06-D3(BJ)": 1.21, "rev-vdW-DF2": 1.01, "RPBE": 0.86}, "agreement": "The slab's 3 methods with dispersion agree on the sign, and span 0.20 eV, or 17% of r²SCAN+rVV10's value. RPBE, without dispersion, has the same sign as r²SCAN+rVV10."}, {"quantity": "reaction energy before anything leaves", "definition": "The energy of the path's end less that of the reactants apart.", "eV": {"r²SCAN+rVV10": 0.49, "HSE06-D3(BJ)": 0.62, "rev-vdW-DF2": 0.49, "RPBE": 0.93}, "agreement": "The slab's 3 methods with dispersion agree on the sign, and span 0.13 eV, or 27% of r²SCAN+rVV10's value. RPBE, without dispersion, has the same sign as r²SCAN+rVV10.", "zero_point_term_to_add_eV": {"r²SCAN+rVV10": 0.08}}, {"quantity": "desorption energy of what leaves", "definition": "The energy of the products apart less that of the path's end. It includes the surface's relaxation afterwards, and no barrier to it was searched for.", "eV": {"r²SCAN+rVV10": 0.97, "HSE06-D3(BJ)": 0.9, "rev-vdW-DF2": 0.72, "RPBE": -0.04}, "agreement": "The slab's 3 methods with dispersion agree on the sign, and span 0.25 eV, or 26% of r²SCAN+rVV10's value. RPBE, without dispersion, has the opposite sign to r²SCAN+rVV10."}], "notes": ["Where two minima follow each other on the path, the saddle between them wasn't located. They can differ in conformation or in bonding.", "No rate is given, since the barrier or the vibrations that were calculated don't support one."], "states": {"about": "All of these are r²SCAN+rVV10's, unless a key names another method. An atom's number is its place in the cell, and a bonded neighbour is any atom within about 1.3 times the sum of the covalent radii, which at a saddle can be a mere contact. Energies count from the surface before the step, with any arriving gas far away. An imaginary wavenumber is from DFT's curvature along a direction that the optimiser's model gave, so its size is a lower limit. Stiff vibrations are the harmonic ones above 1300 cm⁻¹, of the atoms around the reacting bonds alone. Atoms' moments are Hirshfeld's. A slab's gap and edges are those of the whole thin slab at its k-points, surface states and underside included, so they aren't the material's own. Where a molecule has no bound empty level, its LUMO is a state of its box. The dipole is the whole cell's, and is positive where its positive end is on top.", "in_order": [{"state": "the surface before the step", "is": "a minimum", "lengths_Å": {"Co112–O115": 1.91, "Co112–O119": 1.93}, "stiff_vibrations_per_cm": [1395, 1527, 3684], "bonded_neighbours_Å": {"Co112": "O98 1.85, O115 1.91, O119 1.93, O105 2.09", "O115": "C114 1.27, Co112 1.91", "O119": "C117 1.29, Co112 1.93"}, "bader_charges_e": {"Co112": 1.4, "O115": -1.22, "O119": -1.24}, "moments_muB": {"cell": 3.0, "Co112": 2.65}, "gap_eV": {"r²SCAN+rVV10": 2.13, "HSE06-D3(BJ)": 4.36}, "band_edges_from_the_vacuum_eV": {"r²SCAN+rVV10": {"highest_filled": -4.73, "lowest_empty": -2.6}, "HSE06-D3(BJ)": {"highest_filled": -6.21, "lowest_empty": -1.85}}, "dipole_e_Å": 0.59}, {"state": "the arriving gas", "is": "a molecule of H₂O", "lengths_Å": {"O127–H128": 0.96}, "stiff_vibrations_per_cm": [1642, 3811, 3913], "bonded_neighbours_Å": {"O127": "H128 0.96, H129 0.96", "H128": "O127 0.96"}, "bader_charges_e": {"O127": -1.13, "H128": 0.57}, "homo_lumo_gap_eV": {"r²SCAN+rVV10": 7.22, "HSE06-D3(BJ)": 7.97}}, {"state": "the adsorbed complex", "is": "a minimum off the path, the lowest that was found with the gas whole, which may lie at another site", "energy_eV": -0.86, "lengths_Å": {"O127–H128": 0.98, "O127–H102": 1.54, "H128–O97": 1.79}, "stiff_vibrations_per_cm": [1401, 1529, 1679, 2691, 3549, 3725], "bonded_neighbours_Å": {"O97": "H101 0.96, Si73 1.65", "H102": "O105 1.02", "O127": "H129 0.97, H128 0.98", "H128": "O127 0.98"}, "bader_charges_e": {"O97": -1.43, "H102": 0.67, "O127": -1.21, "H128": 0.63, "sum over the atoms from the gas": 0.03}, "moments_muB": {"cell": 3.0, "Co112": 2.65}, "gap_eV": {"r²SCAN+rVV10": 2.22, "HSE06-D3(BJ)": 4.34}, "dipole_e_Å": 0.56}, {"state": "the path's start", "is": "a minimum", "energy_eV": -0.57, "lengths_Å": {"H128–O115": 3.13, "Co112–O127": 2.16, "O127–H128": 0.96, "Co112–O115": 1.92, "Co112–O119": 1.93}}, {"state": "intermediate 1", "is": "a minimum", "energy_eV": -0.56, "lengths_Å": {"H128–O115": 2.51, "Co112–O127": 2.15, "O127–H128": 0.96, "Co112–O115": 1.97, "Co112–O119": 1.96}}, {"state": "the saddle", "is": "a saddle", "energy_eV": 0.52, "lengths_Å": {"H128–O115": 0.98, "Co112–O127": 1.83, "O127–H128": 2.32, "Co112–O115": 3.45, "Co112–O119": 2.04}, "angles_deg": {"O127–H128–O115": 118, "Co112–O115–H128": 14, "H128–O127–Co112": 73, "O115–Co112–O127": 58, "O119–Co112–O127": 106}, "imaginary_wavenumber_per_cm": 93, "stiff_vibrations_per_cm": [1370, 1471, 1504, 3477, 3747, 3837], "bonded_neighbours_Å": {"Co112": "O127 1.83, O98 1.84, O119 2.04, O105 2.15", "O115": "H128 0.98, C114 1.31", "O119": "C117 1.28, Co112 2.04", "O127": "H129 0.96, Co112 1.83", "H128": "O115 0.98"}, "bader_charges_e": {"Co112": 1.33, "O115": -1.18, "O119": -1.26, "O127": -1.19, "H128": 0.63}, "moments_muB": {"cell": 3.0, "Co112": 2.6, "O127": 0.16}, "gap_eV": {"r²SCAN+rVV10": 1.3, "HSE06-D3(BJ)": 3.08}, "dipole_e_Å": 0.77}, {"state": "the path's end", "is": "a minimum", "energy_eV": 0.49, "lengths_Å": {"H128–O115": 0.99, "Co112–O127": 1.83, "O127–H128": 2.9, "Co112–O115": 3.34, "Co112–O119": 2.11}, "stiff_vibrations_per_cm": [1338, 1483, 1524, 3214, 3737, 3846], "bonded_neighbours_Å": {"Co112": "O127 1.83, O98 1.84, O119 2.11, O105 2.14", "O115": "H128 0.99, C114 1.31", "O119": "C117 1.29, Co112 2.11", "O127": "H129 0.96, Co112 1.83", "H128": "O115 0.99"}, "bader_charges_e": {"Co112": 1.32, "O115": -1.18, "O119": -1.25, "O127": -1.19, "H128": 0.64}, "moments_muB": {"cell": 3.0, "Co112": 2.6, "O127": 0.15}, "gap_eV": {"r²SCAN+rVV10": 1.18, "HSE06-D3(BJ)": 3.0}, "dipole_e_Å": 0.86}, {"state": "the surface after the step", "is": "a minimum", "lengths_Å": {"Co112–O127": 1.77}, "stiff_vibrations_per_cm": [3769, 3866], "bonded_neighbours_Å": {"Co112": "O127 1.77, O98 1.82, O105 2.10", "O127": "H129 0.96, Co112 1.77"}, "bader_charges_e": {"Co112": 1.26, "O127": -1.17}, "moments_muB": {"cell": 3.0, "Co112": 2.62, "O127": 0.18, "O98": 0.12}, "gap_eV": {"r²SCAN+rVV10": 1.85, "HSE06-D3(BJ)": 4.53}, "band_edges_from_the_vacuum_eV": {"r²SCAN+rVV10": {"highest_filled": -5.73, "lowest_empty": -3.87}, "HSE06-D3(BJ)": {"highest_filled": -7.13, "lowest_empty": -2.6}}, "dipole_e_Å": -0.03}, {"state": "the leaving gas", "is": "a molecule of C₅H₈O₂", "lengths_Å": {"H128–O115": 1.04}, "stiff_vibrations_per_cm": [1331, 1547, 1635, 2499], "bonded_neighbours_Å": {"O115": "H128 1.04, C114 1.31", "O119": "C117 1.25", "H128": "O115 1.04"}, "bader_charges_e": {"O115": -1.2, "O119": -1.2, "H128": 0.65}, "homo_lumo_gap_eV": {"r²SCAN+rVV10": 4.02, "HSE06-D3(BJ)": 4.88}}]}, "structures": {"about": "Positions in Å of the reacting groups and the atoms that hold them, with the vacuum along +z. The slab is periodic in its plane, so two bonded atoms may be printed a cell apart. The minima and saddles are r²SCAN+rVV10's.", "the path's start": "O98 1.41 11.17 13.94; O105 4.64 11.51 14.10; Co112 2.58 11.74 15.31; C113 5.68 11.29 18.09; C114 4.72 11.95 17.14; O115 3.76 11.21 16.74; C116 4.93 13.29 16.77; C117 4.11 14.06 15.95; C118 4.45 15.48 15.65; O119 3.04 13.62 15.39; H120 5.12 10.77 18.87; H121 6.25 10.53 17.54; H122 6.38 11.99 18.53; H123 5.80 13.78 17.19; H124 5.30 15.84 16.22; H125 4.67 15.57 14.58; H126 3.58 16.12 15.85; O127 0.72 11.63 16.38; H128 0.66 10.93 17.04; H129 0.32 11.28 15.57", "the saddle": "O98 1.35 11.32 13.85; O105 4.72 11.69 14.22; Co112 2.75 11.47 15.04; C113 4.78 13.12 19.77; C114 4.12 13.11 18.44; O115 3.11 12.26 18.38; C116 4.51 13.92 17.40; C117 3.83 14.06 16.17; C118 4.25 15.13 15.23; O119 2.82 13.33 15.86; H120 4.04 13.30 20.54; H121 5.22 12.14 19.96; H122 5.56 13.88 19.82; H123 5.35 14.57 17.57; H124 5.24 15.52 15.46; H125 4.22 14.77 14.20; H126 3.53 15.95 15.28; O127 3.61 10.37 16.22; H128 2.83 12.18 17.44; H129 3.12 9.79 16.81", "the path's end": "O98 1.37 11.28 13.88; O105 4.73 11.73 14.22; Co112 2.78 11.40 15.06; C113 4.38 12.61 19.70; C114 3.74 12.91 18.40; O115 2.56 12.36 18.25; C116 4.31 13.71 17.44; C117 3.69 13.97 16.20; C118 4.24 15.00 15.28; O119 2.62 13.34 15.85; H120 3.68 12.80 20.52; H121 4.63 11.54 19.73; H122 5.29 13.19 19.85; H123 5.25 14.19 17.66; H124 5.26 15.28 15.53; H125 4.18 14.67 14.25; H126 3.61 15.90 15.35; O127 3.76 10.37 16.20; H128 2.26 12.58 17.33; H129 3.32 9.88 16.90"}, "run_times": ["search for the lowest product with the learned potential PET-MAD and D3(BJ), 2 runs (129 to 141 atoms): 685 to 726 s each on 16 vCPUs (AMD EPYC).", "first guesses at the step's saddles with the learned potential PET-MAD and D3(BJ), 3 runs (129 to 141 atoms): 400 to 1,028 s each on 16 vCPUs (AMD EPYC, Intel Xeon).", "relaxations with a learned potential, and not DFT, 4 runs (114 to 129 atoms): 29 to 53 s each on one shared H100.", "checks of the proposed structures with the learned potential PET-MAD and D3(BJ), 4 runs (129 to 141 atoms): 135 to 955 s each on 8 vCPUs (AMD EPYC, Intel Xeon).", "r²SCAN+rVV10 relaxation in our DFT code, with the learned potential PET-MAD choosing the steps, 23 runs (112 to 129 atoms): 40 to 1,879 s each on 16 vCPUs (AMD EPYC, AMD EPYC 9755, Intel Xeon).", "r²SCAN+rVV10 single point in our DFT code, with a search for lower electronic states, 30 runs (112 to 129 atoms): 43 to 881 s each on 16 vCPUs (AMD EPYC, AMD EPYC 9755, Intel Xeon, Intel Xeon 6975P-C, Intel Xeon Platinum 8259CL).", "r²SCAN+rVV10 relaxation of a molecule in our DFT code, with the learned potential PET-MAD choosing the steps, 2 runs (29 atoms): 365 to 1,757 s each on 16 vCPUs (AMD EPYC, Intel Xeon).", "r²SCAN+rVV10 single point of a molecule in our DFT code, with a search for lower electronic states (29 atoms): 97 s on 16 vCPUs (Intel Xeon).", "search for the step's paths with the learned potential PET-MAD and D3(BJ), 2 runs (129 atoms): 6,721 to 7,780 s each on 16 vCPUs (AMD EPYC).", "searches for saddles and their ends with a learned potential, and not DFT, 6 runs (129 atoms): 26 to 493 s each on one shared H100.", "turning groups about their bonds, with no energies, 2 runs: 2 to 3 s each on 4 vCPUs (AMD EPYC, Intel Xeon).", "r²SCAN+rVV10 relaxation of a molecule in our DFT code, with the learned potential PET-MAD choosing the steps, 5 runs (3 to 15 atoms): 12 to 37 s each on 8 vCPUs (AMD EPYC).", "r²SCAN+rVV10 single point of a molecule in our DFT code, with a search for lower electronic states, 5 runs (3 to 15 atoms): 15 to 74 s each on 8 vCPUs (AMD EPYC, Intel Xeon).", "r²SCAN+rVV10 search for saddles and their ends in our DFT code, with the learned potential PET-MAD choosing the steps, 6 runs (129 atoms): 1,780 to 32,795 s each on 16 vCPUs (AMD EPYC, Intel Xeon).", "rev-vdW-DF2 single point in our DFT code, with a search for lower electronic states, 4 runs (114 to 129 atoms): 72 to 262 s each on 16 vCPUs (AMD EPYC, AMD EPYC 9755, Intel Xeon).", "RPBE single point in our DFT code, with a search for lower electronic states, 4 runs (114 to 129 atoms): 86 to 108 s each on 16 vCPUs (AMD EPYC, AMD EPYC 9755, Intel Xeon 6975P-C).", "HSE06-D3(BJ) single point in our DFT code, with a search for lower electronic states, 4 runs (114 to 129 atoms): 21 to 33 s each on one H100.", "ωB97M-V single point in our DFT code, with a search for lower electronic states, 4 runs (114 to 129 atoms): 50 to 55 s each on one H100.", "rev-vdW-DF2 single point of a molecule in our DFT code, with a search for lower electronic states, 3 runs (3 to 15 atoms): 11 to 30 s each on 8 vCPUs (AMD EPYC, AMD EPYC 9755).", "RPBE single point of a molecule in our DFT code, with a search for lower electronic states, 3 runs (3 to 15 atoms): 6 to 21 s each on 8 vCPUs (AMD EPYC, AMD EPYC 9755).", "HSE06-D3(BJ) single point of a molecule in our DFT code, with a search for lower electronic states, 3 runs (3 to 15 atoms): 12 to 38 s each on 8 vCPUs (AMD EPYC, AMD EPYC 9755).", "ωB97M-V single point of a molecule in our DFT code, with a search for lower electronic states, 2 runs (3 to 15 atoms): 34 to 81 s each on 8 vCPUs (AMD EPYC).", "r²SCAN+rVV10 force constants by finite differences in our DFT code, 8 runs (114 to 129 atoms): 902 to 2,866 s each on 16 vCPUs (AMD EPYC, AMD EPYC 9755).", "r²SCAN+rVV10 force constants by finite differences in our DFT code, 3 runs (3 to 15 atoms): 35 to 246 s each on 8 vCPUs (AMD EPYC, AMD EPYC 9755).", "rev-vdW-DF2 single points on 4 structures in our DFT code, with a search for lower electronic states (129 atoms): 581 s on 16 vCPUs (Intel Xeon 6975P-C).", "RPBE single points on 4 structures in our DFT code, with a search for lower electronic states (129 atoms): 533 s on 16 vCPUs (AMD EPYC 9755).", "HSE06-D3(BJ) single points on 4 structures in our DFT code, with a search for lower electronic states (129 atoms): 83 s on one H100."]}